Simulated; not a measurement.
{"formula": "Sc3Pt2Zn3", "space_group": "P-62m", "property": "optical response and colour of a metal", "method": {"name": "r²SCAN", "program": "dft", "known_error": "In our tests on 21 metals, its reflectance near 633 nm missed the measured one by 4 percentage points in the median, but by 19 to 28 in copper, TiN and AuAl₂, and in an earlier test by 38 in VN."}, "notes": ["The spectrum is that of independent particles, without local fields or spin–orbit coupling. The free electrons' damping isn't calculated, but taken as 0.1 eV. The transitions between bands are smeared by 0.1 eV, and their lifetimes, which would smooth peaks and dips, are left out.", "A reflectance is a flat surface's at normal incidence, and the colour is that of its mirror reflection in daylight. They and ε are means over polarisations. The film is free-standing and has that mean ε, and the sunlight is AM1.5G. The sphere is far smaller than the wavelength, and a value for a range is a mean over photon energy. The dip is the lowest clear local minimum from 390 to 750 nm, and its place is only rough.", "The lowest plasmon is taken as the first energy at which ε₁ rises through zero with an ε₂ under 2, or under 5 if that zero is sharp. The strongest peak of energy loss can lie far higher. Over 8 eV ε₁ often grazes zero, so the plasmon can be many eV wide, and another zero could have counted. Its energy hasn't been tested against measurement."], "structure": {"cell": {"a": 6.97, "c": 3.446}, "sites": [["Sc", "3f", 0.4113, 0, 0], ["Pt", "2d", "1/3", "2/3", 0.5], ["Zn", "3g", 0.7754, 0, 0.5]], "relaxed_in": "r²SCAN", "starting_structure": "a calculated one from the Alexandria database"}, "values": {"unscreened_plasma_energy_of_free_electrons_eV": 3.73, "least_unscreened_plasma_energy_over_polarisations_eV": 3.17, "polarisation_of_plasmon_and_onset": "along c", "lowest_plasmon_eV": 13.11, "interband_onset_eV": null, "reflectance_percent": {"450 nm": 52, "550 nm": 59, "633 nm": 55, "650 nm": 57}, "permittivity_at_633_nm": {"ε1": -4.0, "ε2": 16}, "dip_in_reflectance": {"wavelength_nm": 620, "reflectance_percent": 55}, "interband_ε2": {"0.5 eV": 124, "0.75 eV": 79, "1 eV": 43, "1.25 eV": 26, "1.5 eV": 18, "2 eV": 16, "3 eV": 9.4, "5 eV": 9.7}, "plasmonic_quality_−ε1/ε2_at_633_nm": 0.25, "colour_CIELAB": {"L*": 81, "a*": -5, "b*": 5, "C*": 8}, "sunlight_absorbed_by_an_opaque_piece_percent": 35, "daylight_through_a_10_nm_film_percent": 26, "width_of_hyperbolic_range_eV": 0.0, "absorption_of_a_small_sphere_in_water_um2_per_um3": {"400 to 700 nm": 21, "700 to 1350 nm": 5.1}, "mean_interband_ε2_from_800_to_2500_nm": 52}, "ground_state": {"method": "r²SCAN", "program": "dft", "energy_above_hull_meV_per_atom": 67, "magnetic_order": "none"}, "notes_on_the_results": {"notes": ["The free electrons' plasma energy is 3.73 eV (3.2 across c and 4.6 along c). The plasmon is given for light polarised along c, where the crystal conducts best. That polarisation's ε₁ first rises through zero at 3.20 eV, but with an ε₂ of 9.1 that is too damped to count as a plasmon. The lowest zero that is sharp, or has little loss, is the plasmon at 13.11 eV.", "For light polarised along c, the ε₂ of the transitions between bands is already over 1 at 0.3 eV, the lowest energy that is looked at, so no onset is given. A clear window, in which it stays under 1 just above the plasmon, is looked for only where the plasmon lies under 5 eV.", "At 633 nm, depending on the polarisation, it reflects 57% across c and 53% along c, a contrast of 4 points.", "The absorption of a small sphere of it in water has no strong, clear peak between 0.5 and 5 eV, but rises to 53 μm² per μm³ by 5 eV. The sphere's plasmon needs ε₁ near −3.5 and a small ε₂.", "From 4.47 eV to 4.87 eV, ε₁ is negative for one polarisation and positive for another, and that is the widest of several such stretches. But to count as hyperbolic it has to be larger in size than ε₂ in both, and no such range is 0.05 eV wide. Within that stretch it comes nearest at 4.72 eV, where ε is 0.93 + 9.0i across c and −2.6 + 8.6i along c."]}, "run_times": {"this_property": ["r²SCAN single point with independent-particle optics (8 atoms, 637 k-points, 123 bands, k·p interpolation between the k-points): 86 s on 4 vCPUs (AMD EPYC)."]}}